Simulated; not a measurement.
{"formula": "YS", "space_group": "Fm-3m", "property": "sound speeds, the Debye temperature, and rough estimates of the thermal conductivity", "method": {"name": "Christoffel's equation for sound, starting from the crystal as relaxed in r²SCAN", "program": "dft", "run_in": "r²SCAN", "by_quantity": ["Debye temperature, longitudinal speed of sound, transverse speed of sound: r²SCAN, from the elastic constants"], "in_general": "The elastic constants, from strained cells in the ground state's own method, give the speeds and the Debye temperature. Cahill's model gives the conductivity of a glass, and Slack's formula a rough one for the crystal, with no scattering calculated and the anharmonicity guessed from Poisson's ratio. In our test on 51 measured crystals, with r²SCAN's elastic constants, Slack's was typically off by a factor of 2.6, either way. The ground state's own program gives the stresses. Our own scripts fit the elastic constants to them, and apply the published formulas."}, "values": {"longitudinal_sound_speed_of_a_polycrystal_in_km/s": 5.88, "shear_sound_speed_of_a_polycrystal_in_km/s": 3.18, "Debye_mean_of_the_sound_speeds_in_km/s": 3.37, "highest_sound_speed_in_any_direction_in_km/s": 7.14, "lowest_sound_speed_in_any_direction_in_km/s": 2.36, "acoustic_impedance_of_a_polycrystal_in_MRayl": 28.0, "Debye_temperature_from_the_elastic_constants_in_K": 363, "least_lattice_thermal_conductivity_at_300_K_by_Cahill's_model_in_W/(m_K)": 0.8, "lattice_thermal_conductivity_at_300_K_by_Slack's_formula_in_W/(m_K)": null}, "structure": {"cell": {"a": 5.526}, "sites": [["Y", "4a", 0, 0, 0], ["S", "4b", 0.5, 0.5, 0.5]], "relaxed_in": "r²SCAN", "starting_structure": "a measured one from the Crystallography Open Database"}, "notes_on_the_results": {"notes": ["Sound, from the elastic constants by the DFT code's r²SCAN: in a polycrystal 5.88 km/s lengthwise and 3.18 in shear, from a bulk modulus of 100 GPa, a shear modulus of 48.3 GPa and a density of 4.76 g/cm³. Its acoustic impedance is 28.0 MRayl.", "The three waves' speeds in km/s are 7.14, 2.36 and 2.36 along a. Over all directions they range from 2.36 to 7.14.", "Debye temperature: 363 K, from a mean speed of 3.37 km/s, which is over the single crystal's directions and weights the slowest waves most.", "Cahill's model gives 0.80 W/(m K) at 300 K for the conductivity that its lattice would have as a glass, which is roughly the least that it could have.", "In r²SCAN it is a metal, whose electrons carry and scatter heat, so Slack's estimate is left out."]}, "run_times": {"this_calculation": ["r²SCAN relaxation in a fixed cell for the elastic constants, 2 runs (2 atoms, 21×21×21 k-mesh, 1 step): 9 s each on 16 vCPUs (Intel Xeon)."]}}